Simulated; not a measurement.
{"formula": "CuMgMn3O8", "space_group": "Cm", "property": "effective masses", "method": {"name": "r²SCAN+U without spin–orbit coupling or phonons, as the bare bands' conductivity masses, averaged over each edge's carriers at 300 K", "program": "The DFT code and BoltzTraP2 26.3.1"}, "notes": ["A carrier's mass is the harmonic mean over directions.", "The distance to the next band is the least at one k-point, among the states within 0.1 eV of the edge.", "The moments are held in their order, which a real crystal may have lost at 300 K. Another order, even of nearly the same energy, can halve or double a heavy mass.", "Values are capped at 50 mₑ. A heavier mass is only rough, and the interpolation's noise can make it far too light.", "These masses can depend strongly on the U, and with the same U two codes differed by a quarter in one of our tests. Real carriers in such a crystal may hop as small polarons, which are left out.", "The remaining notes are on the crystal's structure and ground state.", "r²SCAN binds monovalent Cu in oxides too weakly against divalent Cu and the metal, by about 0.1 eV for each Cu atom in our test against measurement. So it makes Cu₂O unstable against CuO and Cu, though the real one is stable.", "r²SCAN+U can choose the wrong magnetic order, or give one to a crystal that really has none."], "caution": "Some of these results are doubtful; see the notes after them.", "values": {"electron_mass_mₑ": 5.9, "electron_masses_by_direction_mₑ": {"at 2° from a": 3.4, "along b": 6.1, "at 2° from the normal to the ab plane": 19}, "electron_density_of_states_mass_mₑ": 4.6, "effective_density_of_conduction_states_at_300_K_per_cm3": 2.5e+20, "distance_to_the_next_conduction_band_of_its_spin_eV": 0.1, "hole_mass_mₑ": 3.1, "hole_masses_by_direction_mₑ": {"along a": 1.4, "along b": 4.3, "normal to the ab plane": "over 50"}, "hole_density_of_states_mass_mₑ": 4.8, "effective_density_of_valence_states_at_300_K_per_cm3": 2.6e+20, "distance_to_the_next_valence_band_of_its_spin_eV": 0.55}, "structure": {"cell": {"a": 10.619, "b": 5.732, "c": 5.728, "beta": 126.55}, "sites": [["Cu", "2a", 0, 0, 0], ["Mg", "2a", 0.3851, 0, 0.6404], ["Mn", "2a", 0.9979, 0, 0.4877], ["Mn", "4b", 0.2501, 0.2554, 0.9957], ["O", "2a", 0.2616, 0, 0.2228], ["O", "2a", 0.2299, 0, 0.743], ["O", "2a", 0.7749, 0, 0.2476], ["O", "2a", 0.7296, 0, 0.7686], ["O", "4b", 0.0224, 0.2249, 0.7657], ["O", "4b", 0.4691, 0.2778, 0.2208]], "relaxed_in": "r²SCAN+U (U = 1.7 eV on Mn)", "starting_structure": "a calculated one from the Materials Project"}, "ground_state": {"method": "r²SCAN+U", "program": "dft", "energy_above_hull_meV_per_atom": 68, "magnetic_order": "antiferromagnetic"}, "notes_on_the_results": {"notes": ["Holes: 1.38 mₑ along a, 4.28 along b and 960 normal to the ab plane, with a harmonic mean of 3.13. Their density-of-states mass, with all bands and valleys, is 4.75 mₑ. At the edge's own wavevector, the next band of its spin lies 0.71 eV lower. Among the states within 0.1 eV of the edge, that vertical distance falls to about 0.55 eV.", "The gap of these bands, 0.62 eV, is well under HSE06's, 2.41, but HSE06 can overstate the gaps of such compounds, so either may be the nearer.", "The magnetic cell is twice as large as the crystal's primitive cell. That folds the bands, so the next band can be the same one, brought from another wavevector.", "The remaining notes are on the crystal's structure and ground state.", "In rougher runs, whose k-points may differ, another magnetic order lies only 1.9 meV per Cu or Mn atom above the one that is given, and has a gap in r²SCAN+U that is about 0.3 eV narrower.", "The crystal has moments on Cu, which has no U, and in our tests on such compounds the gap in r²SCAN+U was typically a third of HSE06's."], "on_the_method": {"known_error": "We have no test on magnets or on bands as narrow as its electrons' and holes', whose masses depend strongly on the functional and the U, and whose real carriers often hop as small polarons."}}, "run_times": {"this_property": ["r²SCAN+U single point with band energies, 5 runs (26 atoms, 160 k-points, spin-polarised): from 47 s (bands at 57 k-points) to 2.8 min (bands at 320 k-points) on 16 vCPUs (AMD EPYC), summing to 11 min.", "BoltzTraP2, band interpolation and Boltzmann transport (26 atoms, 12 bands, 572 irreducible k-points): 9 s on 4 vCPUs (AMD EPYC).", "Together these used 2.8 vCPU-hours."]}}